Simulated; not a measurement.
{"formula": "RuPt2", "space_group": "I4/mmm", "property": "relaxed structure and formation energy", "method": {"name": "r²SCAN", "program": "dft", "known_error": "On alloys and other crystals with few anions or none in our tests, it missed measured formation enthalpies by 0.05 eV per atom and volumes by 1.5% on average. Its competing phases and elements may have used any of our builds. Put on one zero, their energies agreed within 0.13 meV per atom in nine of ten, but about one magnetic run in fifty ended in another state."}, "notes": ["A learned potential took the relaxation's first steps, and DFT finished it. No distortion of lower symmetry was looked for, except any that an order of spins or orbitals brings, so the crystal may be unstable against one.", "The values with spin–orbit coupling rest on a further run, with no atom moved and the spins started along c. All the others leave it out.", "The hull is built from a list of measured and predicted phases of these elements, in the same method. Most of those were relaxed by a learned potential and then loosely by DFT, which in a few left the potential's cell as it was.", "In our tests the cohesive energies of 22 transition metals missed by 0.4 eV per atom on average, and a compound carries its elements' errors in proportion.", "The states at the Fermi level are averaged over about 0.1 eV.", "The formation energy is relative to hcp Ru and fcc Pt.", "Our list of phases has no other structure of this formula, so none was compared.", "The magnetic orders were compared without spin–orbit coupling, which is strong on Ru, and can change which is lowest."], "caution": "Some of these results are doubtful; see the notes after them.", "structure": {"cell": {"a": 2.734, "c": 11.803}, "sites": [["Ru", "2a", 0, 0, 0], ["Pt", "4e", 0, 0, 0.3398]], "relaxed_in": "r²SCAN", "before_relaxation": {"source": "a calculated one from the Alexandria database", "space_group": "I4/mmm", "cell": {"a": 2.761, "c": 11.851}, "sites": [["Ru", "2a", 0, 0, 0], ["Pt", "4e", 0, 0, 0.3395]]}}, "values": {"formation_energy_eV_per_atom": 0.003, "energy_above_hull_meV_per_atom": 28, "cohesive_energy_eV_per_atom": 5.88, "band_gap_eV": 0.0, "states_at_fermi_level_per_eV_per_atom": 1.24, "unenhanced_sommerfeld_coefficient_mJ_per_K2_per_mol_of_atoms": 2.93, "density_g_per_cm3": 18.5, "volume_Å3_per_atom": 14.7, "magnetic_order": "antiferromagnetic", "kind_of_order_is_decided_in_this_method": false, "net_moment_μB_per_formula_unit": 0.0, "formation_energy_with_spin_orbit_eV_per_atom": 0.002, "band_gap_with_spin_orbit_eV": 0.0, "states_at_fermi_level_with_spin_orbit_per_eV_per_atom": 1.24, "dimensions_of_bonding": 3, "is_polar": false, "nearest_neighbours_Å": {"Ru–Pt": 2.7}, "neighbours": {"Ru": "8 Pt at 2.70 Å and 4 Ru at 2.73 Å [cuboctahedron]", "Pt": "4 Ru at 2.70 Å and 8 Pt (4 at 2.73 and 4 at 2.87 Å) [cuboctahedron]"}, "lowest_mixture_of_other_formulas": [{"formula": "RuPt", "space_group": "P4/nmm", "share_of_atoms": 0.667, "formation_energy_eV_per_atom": -0.037, "structure_is_from": "Alexandria"}, {"formula": "Pt", "share_of_atoms": 0.333}], "energy_above_that_mixture_meV_per_atom": 28}, "notes_on_the_results": {"notes": ["The relaxed crystal is itself among the listed phases, one from Alexandria.", "The magnetic order is undecided, since the lowest states are too close to rank with confidence. DFT often gives a metal weak moments that the real one lacks, so this one's may not be real.", "Spin–orbit coupling takes its largest spin moment from 0.37 to 0.25 μB."]}, "run_times": {"relaxation_and_ground_state": ["The learned potential PET-MAD, first guess at the structure, which DFT may not use (3 atoms): 9 s on 4 vCPUs (AMD EPYC).", "r²SCAN single point, 7 runs: from 6 s (3 atoms, 243 k-points, spin-polarised) to 13 s (6 atoms, 400 k-points, spin-polarised, light settings) on 4 vCPUs (Intel Xeon), summing to 64 s.", "r²SCAN single point, 3 runs (spin-polarised): from 8 s (6 atoms, 2,304 k-points) to 15 s (12 atoms, 400 k-points, light settings) on 16 vCPUs (AMD EPYC), summing to 32 s.", "r²SCAN relaxation (3 atoms, 800 k-points, spin-polarised, 5 steps): 18 s on 4 vCPUs (Intel Xeon).", "r²SCAN relaxation, 2 runs (3 atoms, 4,608 k-points, spin-polarised, 6 steps): 13 to 30 s each on 16 vCPUs.", "r²SCAN single point (6 atoms, 400 k-points, spin-polarised, light settings): 35 s on 4 vCPUs (Intel Xeon).", "r²SCAN single point with band energies (6 atoms, 2,304 k-points, bands at 241 k-points, spin-polarised): 11 s on 16 vCPUs (AMD EPYC).", "r²SCAN single point with density of states (6 atoms, 363 k-points, 2,904-point k-mesh for the density of states, spin-polarised): 9 s on 16 vCPUs (Intel Xeon).", "r²SCAN+SOC single point with density of states (6 atoms, 363 k-points, 2,904-point k-mesh for the density of states): 17 s on 16 vCPUs (AMD EPYC).", "Together these used 38 vCPU-minutes."]}}